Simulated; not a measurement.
{"formula": "InTiS2", "space_group": "P3m1", "property": "relaxed structure and formation energy", "method": {"name": "r²SCAN+rVV10", "program": "dft", "known_error": "On layered crystals in our tests, it missed measured formation enthalpies by 0.08 eV per atom and volumes by 1.9% on average. Its competing phases and elements may have used any of our builds. Put on one zero, their energies agreed within 0.13 meV per atom in nine of ten, but about one magnetic run in fifty ended in another state."}, "notes": ["A learned potential took the relaxation's first steps, and DFT finished it. No distortion of lower symmetry was looked for, except any that an order of spins or orbitals brings, so the crystal may be unstable against one.", "The hull is built from a list of measured and predicted phases of these elements, in the same method. Most of those were relaxed by a learned potential and then loosely by DFT, which in a few left the potential's cell as it was.", "In our tests the cohesive energies of 22 transition metals missed by 0.4 eV per atom on average, and a compound carries its elements' errors in proportion.", "The states at the Fermi level are averaged over about 0.1 eV.", "A label such as S1 counts that element's sites, in the structure's order.", "This is the lowest state found from six collinear starts."], "caution": "Some of these results are doubtful; see the notes after them.", "values": {"formation_energy_eV_per_atom": -1.185, "energy_above_hull_meV_per_atom": 35, "cohesive_energy_eV_per_atom": 4.61, "band_gap_eV": 0.0, "states_at_fermi_level_per_eV_per_atom": 0.52, "unenhanced_sommerfeld_coefficient_mJ_per_K2_per_mol_of_atoms": 1.22, "density_g_per_cm3": 4.53, "volume_Å3_per_atom": 20.77, "magnetic_order": "none", "dimensions_of_bonding": 2, "is_polar": true, "nearest_neighbours_Å": {"Ti–S": 2.42, "In–S": 2.8}, "neighbours": {"In": "1 S at 2.80 Å and 6 In at 3.37 Å", "Ti": "6 S at 2.42 Å and 6 Ti at 3.37 Å [TiS₆ octahedron]", "S1": "3 Ti at 2.42 Å and 1 In at 2.80 Å", "S2": "3 Ti at 2.42 Å"}, "lowest_mixture_of_other_formulas": [{"formula": "Ti2S3", "space_group": "Cc", "share_of_atoms": 0.625, "formation_energy_eV_per_atom": -1.67, "structure_is_by_analogy": true}, {"formula": "InS", "space_group": "Pnnm", "share_of_atoms": 0.25, "formation_energy_eV_per_atom": -0.706, "structure_is_from": "the Materials Project"}, {"formula": "In", "share_of_atoms": 0.125}], "energy_above_that_mixture_meV_per_atom": 35}, "structure": {"cell": {"a": 3.371, "c": 8.443}, "sites": [["In", "1a", 0, 0, 0], ["Ti", "1b", "1/3", "2/3", 0.498], ["S", "1a", 0, 0, 0.6689], ["S", "1c", "2/3", "1/3", 0.3277]], "relaxed_in": "r²SCAN+rVV10", "before_relaxation": {"source": "a calculated one from the Alexandria database", "space_group": "P3m1", "cell": {"a": 3.395, "c": 8.554}, "sites": [["In", "1a", 0, 0, 0], ["Ti", "1b", "1/3", "2/3", 0.4964], ["S", "1a", 0, 0, 0.6658], ["S", "1c", "2/3", "1/3", 0.3272]]}}, "notes_on_the_results": {"notes": ["Through its 6 S, Ti shares edges with 6 Ti. That count leaves out In.", "The strongest bonds, judged by their lengths, form layers, and the shortest contact between those is In–S at 3.38 Å. The longer bonds between the layers would make it count as three-dimensional if all were about 0.1 Å shorter, so calling it layered says little about how firmly the layers hold.", "The formation energy is relative to fcc In, ω-Ti (lower in r²SCAN+rVV10 than its usual form) and orthorhombic S₈.", "Another structure of this formula, one from Alexandria in space group R-3m, lies 14 meV per atom below the crystal. That structure has a formation energy of −1.200 eV per atom and 20.9 Å³ per atom, and is listed with 4 atoms in its primitive cell. On its own mesh of k-points, that structure's gap is zero in r²SCAN+rVV10."]}, "run_times": {"relaxation_and_ground_state": ["The learned potential PET-MAD, first guess at the structure, which DFT may not use (4 atoms): 16 s on 4 vCPUs (AMD EPYC).", "r²SCAN+rVV10 single point, 7 runs: from 7 s (4 atoms, 144 k-points, spin-polarised) to 20 s (4 atoms, 540 k-points, spin-polarised, light settings) on 4 vCPUs (Intel Xeon), summing to 80 s.", "r²SCAN+rVV10 single point, 2 runs (8 atoms, spin-polarised, light settings): 7 s (288 k-points) and 10 s (270 k-points) on 16 vCPUs.", "r²SCAN+rVV10 relaxation, 6 runs (4 atoms, 6 steps): from 9 s (605 k-points, spin-polarised) to 29 s (3,087 k-points, spin-polarised) on 16 vCPUs (AMD EPYC), summing to 1.8 min.", "r²SCAN+rVV10 single point with band energies (4 atoms, 576 k-points, bands at 316 k-points): 14 s on 4 vCPUs (Intel Xeon).", "Together these used 40 vCPU-minutes."]}}